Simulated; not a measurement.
{"formula": "CaF2", "space_group": "P6_3/mmc", "property": "large polarons", "method": {"name": "r²SCAN, by Fröhlich's model and Feynman's solution of it, from the band masses, the Born charges and the vibrations at Γ", "program": "dft", "known_error": "In our tests on six simple semiconductors and halides, the electrons' coupling lay within 20% of the value that follows from measurements in five (listed by Devreese, arXiv:cond-mat/0004497) and was half of it in CuCl (whose measured phonon we took from memory), and holes, edges of d or f bands and compounds of Pb, Bi or Po weren't tested."}, "notes": ["The remaining notes are on the crystal's structure and ground state.", "The gap of a halide in r²SCAN is typically 25 to 35% too narrow, by our tests."], "caution": "Some of these results are doubtful; see the notes after them.", "structure": {"cell": {"a": 3.861, "c": 5.579}, "sites": [["Ca", "2c", "1/3", "2/3", 0.25], ["F", "2a", 0, 0, 0], ["F", "2d", "1/3", "2/3", 0.75]], "relaxed_in": "r²SCAN", "starting_structure": "a calculated one from the Materials Cloud three-dimensional crystals database, as copied in the data set Massive Atomic Diversity"}, "values": {"electron_frohlich_coupling": null, "electron_polaron_binding_meV": null, "electron_polaron_mass_m_e": null, "hole_frohlich_coupling": null, "hole_polaron_binding_meV": null, "hole_polaron_mass_m_e": null, "mean_longitudinal_polar_phonon_meV": null}, "ground_state": {"method": "r²SCAN", "program": "dft", "energy_above_hull_meV_per_atom": 191, "magnetic_order": "none"}, "notes_on_the_results": {"notes": ["A vibration at Γ is imaginary, at 127i cm⁻¹, so the crystal would distort. That vibration's kinetic energy is 53% F and 47% Ca. The model can't be solved with that vibration. ε∞, which doesn't depend on the vibrations, is 2.41.", "The remaining notes are on the crystal's structure and ground state.", "The crystal lies 191 meV per atom above another structure of this formula, a measured one (COD 2300449) in space group Fm-3m."]}, "run_times": {"this_property": ["r²SCAN DFPT Γ-point phonons, permittivity and Born charges with their ground state (6 atoms, 144 k-points, further k-points of its own for the field's response): 19 s on 4 vCPUs (AMD EPYC).", "r²SCAN single point with band energies (6 atoms, 144 k-points, bands at 42 k-points): 5 s on 4 vCPUs (AMD EPYC).", "Together these used 96 vCPU-seconds."]}}